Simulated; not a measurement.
{"step": "CHCHCHCHCC* → CCHCHCHCC* + H*", "face": "Rh(100)", "about": "Part of a network of reactions for the thermal atomic layer deposition of Rh on itself. The slab was cut from the crystal at rev-vdW-DF2's lattice (a = 3.811 Å), and is 7.6 Å thick, with its lowest 60% of atoms held. In rev-vdW-DF2 its surface energy is 14% above that of the lowest face that was tried, (111). In rev-vdW-DF2's tests of this slab with Cl, CO and an adatom, a finer k-mesh than the energies' moved an energy of adsorption by up to 0.01 eV (0.6%), a wider cell (where the site was the same) by 0.007 eV (0.4%), and more held layers by 0.02 eV (1.1%), where the percentages are of those energies' mean size.", "method": "Plane-wave PAW DFT in our DFT code. rev-vdW-DF2 made the structures and vibrations, from starts that learned potentials proposed, and r²SCAN+rVV10, optB88-vdW and RPBE are single points on those structures. optB88-vdW is close kin to rev-vdW-DF2, so their agreement shows little, and RPBE has no dispersion, so it binds large fragments too weakly. A star marks what is adsorbed. Each fragment is alone in its cell on a clean face, where a film that grows is crowded and rough. Energies are electronic, with no zero-point energy unless they say so. The slab is Rh80, with its lowest 48 atoms held, in a cell of 1.16 nm² by 25 Å, with a dipole correction. Its k-mesh is 2×2 shifted for structures and 3×3 for energies, which are extrapolated from a Gaussian smearing of 0.2 eV. Each energy had a search for lower electronic states. rev-vdW-DF2's also tested for a magnet, and the other methods have spin only where it found one. Wavenumbers are with the slab held still, so by the reduced mass the stretch of a bond to one of its atoms is too low, by up to about half where that atom is much the lighter. Reactants and products are each at their lowest found, and apart, from runs that aren't among those timed here. Atoms count as bonded within 1.22 times the sum of their covalent radii plus 0.1 Å, and hollows of different stacking aren't told apart.", "search": "The learned potential PET-MAD began 18 scans and 40 guesses with the bonds half made, and refined the lowest, which it also tried at 24 other places. Another learned potential climbed from 32 copies of the lowest tops. DFT tried 4 of the lowest paths, and a lower one may exist. Moves between sites and conformers are taken to be faster than the step. One calculator jumped between all these structures, which is the likely cause of any warning on its trajectory's energy.", "known_errors": ["Against 15 barriers of small molecules on Ru, Rh, Ir and NiAl, derived from measurements (three are those of functionals that match molecular beams, one of them RPBE), the mean absolute error was 0.41 eV (46% of the mean size) in rev-vdW-DF2, 0.50 (55%) in r²SCAN+rVV10, 0.35 (39%) in optB88-vdW and 0.16 (18%) in RPBE. On average rev-vdW-DF2 put the 7 from the gas 0.56 eV (77%) too low, the 5 splittings on the surface 0.29 eV (31%) too low and the 3 recombinations 0.28 eV (22%) too high. In rev-vdW-DF2, 29 differences between them of over 0.2 eV (0.87 on average) were 58% off, and 86% had the right sign. So rev-vdW-DF2 missed our pass mark (0.2 eV and 25%, with differences under 50% off and 85% right in sign). RPBE met it. Trends between faces are barely tested. No measured case had a halogen, a precursor or a large ligand, or was on Mo or a silicide.", "A random 162 steps were searched again on PET-MAD alone, about three times as hard and from another seed. In rev-vdW-DF2 its top was over 0.1 eV lower (about 14% of a typical barrier) in 24, and that much higher in 11. Only 10 of the lower ones were converged saddles that lead to the products, and those were at most 0.5 eV lower.", "As a test of the program alone, VASP made r²SCAN+rVV10 single points on the same structures for 1099 steps of smaller fragments without spin. Its barriers differed from our DFT code's by a mean 0.004 eV (0.6% of their mean size), and by at most 0.03."], "outcome": "The top is a saddle that was converged on DFT's forces, with a negative curvature along its mode. DFT relaxations from its two sides gave the structures before and after it. Those could stop at 0.05 eV/Å, so either may be a shelf and no true minimum.", "top_above_the_reactants_eV": {"rev-vdW-DF2": 0.63, "r²SCAN+rVV10": 0.61, "optB88-vdW": 0.76, "RPBE": 0.72, "range": "0.15 eV, 22% of their mean size (0.15 eV without RPBE)"}, "reaction_energy_eV": {"rev-vdW-DF2": -0.1, "r²SCAN+rVV10": -0.1, "optB88-vdW": -0.06, "RPBE": -0.23, "range": "0.17 eV, 139% of their mean size (0.04 eV without RPBE)", "signs": "agree"}, "rates": {"about": "By transition-state theory, at kT/h over the highest in free energy of the top and the two sides, with no tunnelling, diffusion or count of equivalent paths. Where two fragments meet, a constant is per site, and is to be multiplied by both coverages. The adsorbate's atoms vibrate harmonically on a rigid slab, with imaginary modes and those under 50 cm⁻¹ raised to that, which understates the entropy of what is loosely bound.", "°C": [200, 300, 400], "forward": {"rev-vdW-DF2_zero_point_change_to_the_top_eV": -0.19, "rev-vdW-DF2_prefactor_over_the_top_at_300_°C_per_s": "1.2e+13", "log10_rate_constant_per_s": {"rev-vdW-DF2": [8.2, 9.2, 9.8], "r²SCAN+rVV10": [8.5, 9.4, 10.0], "optB88-vdW": [6.9, 8.0, 8.9], "RPBE": [7.3, 8.4, 9.2], "range": [1.6, 1.4, 1.1], "range_without_RPBE": [1.6, 1.4, 1.1]}}, "backward": {"rev-vdW-DF2_zero_point_change_to_the_top_eV": -0.03, "rev-vdW-DF2_prefactor_over_the_top_at_300_°C_per_s": "1.8e+12", "log10_rate_constant_per_s": {"rev-vdW-DF2": [4.8, 6.1, 7.0], "r²SCAN+rVV10": [5.0, 6.3, 7.2], "optB88-vdW": [3.8, 5.3, 6.3], "RPBE": [2.4, 4.1, 5.4], "range": [2.6, 2.2, 1.8], "range_without_RPBE": [1.2, 1.0, 0.9]}}}, "in_rev-vdW-DF2": {"apart": {"CHCHCHCHCC*": "C to 4 Rh; C to 2 Rh (×2); C to 1 Rh (×3)", "CCHCHCHCC*": "C to 4 Rh (×2); C to 2 Rh; C to 1 Rh", "H*": "H to 2 Rh"}, "along_the_path": {"before": {"eV_against_the_top_on_the_structures_mesh": -0.27, "parting_C9–H10_Å": 1.11, "bonded": "C to 4 Rh; C to 2 Rh (×3); C to 1 Rh (×2)"}, "top": {"eV_against_the_top_on_the_structures_mesh": 0.0, "parting_C9–H10_Å": 1.54, "bonded": "C to 4 Rh (×2); C to 2 Rh; C to 1 Rh (×3); H to 1 Rh"}, "after": {"eV_against_the_top_on_the_structures_mesh": -0.65, "parting_C9–H10_Å": 2.97, "bonded": "C to 4 Rh (×2); C to 2 Rh; C to 1 Rh (×3); H to 2 Rh"}}, "at_the_top": {"bonds_to_the_slab_Å": {"C1–Rh(s)": [2.03, 2.06, 2.28, 2.31], "C2–Rh(s)": [2.02, 2.12], "C3–Rh(s)": [2.25], "C5–Rh(s)": [2.15], "C7–Rh(s)": [2.16], "C9–Rh(s)": [2.02, 2.06, 2.22, 2.5], "H10–Rh(s)": [1.63]}, "own_bonds_Å": {"C1–C2": 1.4, "C2–C3": 1.43, "C3–C5": 1.46, "C5–C7": 1.49, "C7–C9": 1.44}, "bader_charge_e": -0.88, "bader_charges_e": {"C1": -0.33, "C2": -0.23, "C3": -0.03, "C5": -0.07, "C7": -0.06, "C9": -0.35}, "work_function_eV": {"clean": 5.37, "with_it": 4.86}, "d_band_centre_of_the_bonded_atoms_when_clean_eV": -1.69, "largest_move_of_a_slab_atom_Å": 0.19, "wavenumbers_cm-1": "745i 183 222 295 312 357 361 368 417 435 480 486 519 552 669 703 797 855 891 1009 1119 1138 1250 1280 1316 1403 1843 2949 2985 3022", "structure_Å": "C1 0.00 0.00 1.05; C2 -1.30 0.03 1.55; C3 -2.20 -0.92 2.14; H4 -1.76 -1.67 2.80; C5 -3.66 -0.91 2.06; H6 -4.12 -1.73 2.61; C7 -4.51 0.31 1.92; H8 -4.40 1.14 2.64; C9 -5.71 0.14 1.14; H10 -6.72 1.14 1.74; Rh(s) -1.48 -1.48 0.08; Rh(s) -1.53 1.39 0.08; Rh(s) 1.23 -1.36 0.10; Rh(s) 1.18 1.34 0.09; Rh(s) -4.11 -1.42 0.02; Rh(s) -4.18 1.31 0.04; Rh(s) -6.78 -1.30 0.13; Rh(s) -6.94 1.41 0.15"}}, "run_times": ["a search for a fragment's poses with the learned potential PET-MAD (90 atoms): 888 s on 16 vCPUs (AMD EPYC).", "a search for a step's saddles with the learned potential PET-MAD (90 atoms): 961 s on 16 vCPUs (Intel Xeon).", "rev-vdW-DF2 search for a saddle and its ends in our DFT code, with the learned potential PET-MAD choosing the steps, 2 runs (90 atoms): 517 to 1,787 s each on 16 vCPUs (AMD EPYC, Intel Xeon).", "rev-vdW-DF2 relaxation of a slab in our DFT code (80 atoms): 67 s on 16 vCPUs (Intel Xeon).", "rev-vdW-DF2 single point on a slab in our DFT code, with a search for lower electronic states, 3 runs (80 to 90 atoms): 36 to 630 s each on 16 vCPUs (AMD EPYC).", "r²SCAN+rVV10 single point on a slab in our DFT code, with a search for lower electronic states, 2 runs (80 to 90 atoms): 157 to 511 s each on 16 vCPUs (AMD EPYC, Intel Xeon).", "optB88-vdW single point on a slab in our DFT code, with a search for lower electronic states, 2 runs (80 to 90 atoms): 92 to 129 s each on 16 vCPUs (Intel Xeon).", "RPBE single point on a slab in our DFT code, with a search for lower electronic states, 2 runs (80 to 90 atoms): 67 to 153 s each on 16 vCPUs (AMD EPYC, Intel Xeon).", "searches for saddles and their ends with a learned potential, and not DFT (90 atoms): 7 s on one shared H100.", "rev-vdW-DF2 force constants of an adsorbate by finite differences in our DFT code, 2 runs (90 atoms): 1,853 to 3,638 s each on 16 vCPUs (Intel Xeon)."]}